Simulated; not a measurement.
{"formula": "Nb3Sn", "space_group": "Pm-3n", "property": "electron–phonon coupling and superconductivity", "method": {"name": "An attempt at harmonic phonons and their coupling to the electrons by linear response in r²SCAN, without spin–orbit coupling, and then at the isotropic Eliashberg equations, with an assumed μ* of 0.13, the conventional value (arXiv:cond-mat/9604124), which we take at the phonons' root mean square energy", "program": "dft", "known_error": "In our tests on 39 superconductors it gave 0.3 to 5.5 times the measured transition temperature, and typically 1.3 times, on 20 its λ was typically 1.5 times the value inferred from experiment, and a few metals that hardly superconduct, or don't, got transitions of up to 12 K."}, "notes": ["The DFT code relaxed the crystal again in r²SCAN, where its volume is the same. Linear response gave its harmonic phonons and their coupling to the electrons, on a mesh that stands for a supercell 16 Å wide. The electrons' smearing of 0.4 eV, with which the phonons were calculated, can hide a weak charge-density wave. For the sums over the Fermi surface, the phonons and their coupling were interpolated onto a much denser mesh."], "caution": "Some of these results are doubtful; see the notes after them.", "values": {"electron_phonon_coupling_lambda": null, "superconducting_temperature_K": null}, "structure": {"cell": {"a": 5.304}, "sites": [["Nb", "6c", 0.25, 0, 0.5], ["Sn", "2a", 0, 0, 0]], "relaxed_in": "r²SCAN", "starting_structure": "a measured one from the Crystallography Open Database"}, "measured": ["The measured electron–phonon coupling is 1.57, from superconducting tunnelling spectra (assessed by Paudel and Gurevich, arXiv:2608.29842, 2026).", "The measured superconducting critical temperature is 18.1 K, by four-point resistivity, on a polycrystal (Marz et al., arXiv:1006.3124, 2010).", "The measured Sommerfeld coefficient is 54.8 mJ/K² per mole of formula units, below 22 K, by relaxation calorimetry, on a polycrystal (Guritanu et al., arXiv:cond-mat/0403590, 2004).", "The coupling isn't measured directly. It is fitted to a tunnelling spectrum, or worked out from the critical temperature with an assumed Coulomb repulsion.", "A measured coefficient includes the enhancement of the electrons' mass by phonons and by spin fluctuations."], "ground_state": {"method": "r²SCAN", "program": "dft", "energy_above_hull_meV_per_atom": 0, "magnetic_order": "ferromagnetic", "kind_of_order_is_decided_in_this_method": false}, "notes_on_the_results": {"notes": ["No value is given. The ground state has moments, which a run in PBEsol didn't keep, and this calculation is of the crystal without them.", "The run's numbers follow all the same. They may be far off.", "Coupling: λ = 2.94, with 2.23 states per eV per atom at r²SCAN's Fermi level. The density of states is averaged over much less than 0.1 eV, and a mean over that range differs from it. The phonons that couple have a logarithmic mean of 13.2 meV and a root mean square of 16.0 meV, so λ⟨ω²⟩ = 753 meV². That product goes inversely as the mass of the atoms that move, so it weighs light atoms most, and compares the strength of scattering only between crystals of like masses. The highest phonon is 25.6 meV.", "Phonons under 15.5 meV give half of λ. By wavevector, the 38% of the zone that couples most strongly gives half. The three lowest of the 24 branches give 29%. By the atoms that move, Nb gives 2.24 and Sn gives 0.70.", "Transition: the isotropic Eliashberg equations give 34.6 K with an assumed repulsion of μ* = 0.13 at the phonons' root mean square energy, 37.6 K with 0.10 and 31.6 K with 0.16. McMillan's formula gives 26.0 K, and Allen and Dynes's 33.4 K.", "The anisotropic equations, which let the gap vary over the Fermi surface as it can in a clean crystal, and follow the density of states away from the Fermi level, give 33.3 K. At a quarter of that temperature, the middle 90% of the states at the Fermi level have gaps of 6.47 to 8.56 meV, a spread of 28% of their mean.", "The coupling makes the electrons 1 + λ = 3.94 times as heavy, and with that their heat capacity over the temperature is γ = 82.70 mJ/(mol K²) per formula unit. The bands alone give a plasma energy of E = 3.7 eV and a Fermi speed of v = 0.21 × 10⁶ m/s, in the mean over directions. Without defects, the London penetration depth is then ħc√(1 + λ)/E = 105 nm. Mitrović's fit gives a superconducting gap of Δ = 7.92 meV for the isotropic transition, and so a coherence length of ħv/(πΔ(1 + λ)) = 1.42 nm.", "With an eighth of the points on the mesh for the Fermi surface, λ comes out 7% higher, and the transition 2.1 K higher. That is usually mostly the coarser mesh's own error, and no error bar. The full mesh's density of states is within 3% of the converged one. The phonons' own mesh wasn't refined. The phonons were calculated directly at none of the wavevectors that would double the primitive cell, so an instability there could be missed.", "Its λ is over 1.3, and one so large is often overstated. In our test, three compounds with one got about two to four times the λ that measurements give. The Fermi level lies on a narrow peak, where the density of states is 80% above its mean over about 0.2 eV either way. The smeared phonons don't feel that peak, and scattering would wash it out, so λ may be too high. Spin fluctuations are left out, and if they are strong here they would lower the transition, or remove it.", "The remaining notes are on the crystal's structure and ground state.", "The magnetic order is undecided, since the lowest states are too close to rank with confidence. DFT often gives a metal weak moments that the real one lacks, so this one's may not be real."]}, "run_times": {"this_property": ["r²SCAN single point, 2 runs (8 atoms): 3 s (54 k-points) and 9 s (686 k-points) on 4 vCPUs.", "r²SCAN relaxation (8 atoms, 256 k-points, 2 steps): 4 s on 4 vCPUs (AMD EPYC 9R45).", "r²SCAN DFPT electron–phonon coupling with its ground state, Boltzmann resistivity and Eliashberg equations (8 atoms, 6×6×6 k-mesh, 3×3×3 q-mesh, 16×16×16 fine k- and q-mesh): 29 min on 60 vCPUs (Intel Xeon).", "Together these used 29 vCPU-hours."]}}